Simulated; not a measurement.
{"formula": "Ta2Cr4Si5", "space_group": "Ibam", "property": "relaxed structure and formation energy", "method": {"name": "r²SCAN", "program": "dft", "known_error": "On magnetic metals in our tests, it missed measured formation enthalpies by 0.08 eV per atom and volumes by 2% on average. Its competing phases and elements may have used any of our builds. Put on one zero, their energies agreed within 0.13 meV per atom in nine of ten, but about one magnetic run in fifty ended in another state."}, "notes": ["A learned potential took the relaxation's first steps, and DFT finished it. No distortion of lower symmetry was looked for, except any that an order of spins or orbitals brings, so the crystal may be unstable against one.", "In our tests the cohesive energies of 22 transition metals missed by 0.4 eV per atom on average, and a compound carries its elements' errors in proportion.", "The states at the Fermi level are averaged over about 0.1 eV.", "A label such as Cr1 counts that element's sites, in the structure's order.", "The formation energy is relative to bcc Ta, antiferromagnetic bcc Cr and diamond Si.", "Our list of phases has no other structure of this formula, so none was compared.", "r²SCAN puts the magnetic metals Cr, Fe and Co too low in energy beside many of their compounds, so one that has been made can seem unstable, most of all where that element is among its competing phases. In our tests, the formation energies of CoSb, Co₂P, Zr₂Co, HfCo₂, FeGe, FeSi and Cr₃Si lay about 0.1 to 0.2 eV per atom above measured ones, but those of Pt's alloys with Cr or Fe (CrPt₃, FePt, FePt₃ and Fe₃Pt) lay about as far below.", "r²SCAN can give a metal moments that are too large, or that the real one lacks, and can choose the wrong order."], "caution": "Some of these results are doubtful; see the notes after them.", "values": {"formation_energy_eV_per_atom": -0.379, "energy_above_hull_meV_per_atom": 0, "cohesive_energy_eV_per_atom": 5.22, "band_gap_eV": 0.0, "states_at_fermi_level_per_eV_per_atom": 0.52, "unenhanced_sommerfeld_coefficient_mJ_per_K2_per_mol_of_atoms": 1.22, "density_g_per_cm3": 8.27, "volume_Å3_per_atom": 12.97, "magnetic_order": "antiferromagnetic", "kind_of_order_is_decided_in_this_method": true, "net_moment_μB_per_formula_unit": 0.0, "formation_energy_with_spin_orbit_eV_per_atom": -0.379, "band_gap_with_spin_orbit_eV": 0.0, "states_at_fermi_level_with_spin_orbit_per_eV_per_atom": 0.53, "dimensions_of_bonding": 3, "is_polar": false, "nearest_neighbours_Å": {"Cr–Si": 2.34, "Si–Si": 2.34, "Cr–Cr": 2.42, "Ta–Si": 2.57}, "neighbours": {"Ta": "7 Si at 2.57 to 2.74 Å, 7 Cr at 2.92 to 3.19 Å and 2 Ta at 3.01 Å", "Cr1": "4 Cr (2 at 2.42 and 2 at 3.02 Å), 6 Si (2 at 2.42, 2 at 2.48 and 2 at 2.52 Å) and 4 Ta (2 at 3.01 and 2 at 3.19 Å)", "Cr2": "7 Si at 2.34 to 2.73 Å, 3 Ta (2 at 2.92 and 1 at 3.08 Å) and 4 Cr (2 at 3.02 and 2 at 3.09 Å)", "Si1": "2 Si at 2.42 Å, 4 Cr at 2.45 Å and 4 Ta at 2.70 Å", "Si2": "3 Si (1 at 2.34 and 2 at 2.68 Å), 6 Cr (1 at 2.34, 3 at 2.42 and 2 at 2.73 Å) and 1 Ta at 2.57 Å", "Si3": "5 Cr (1 at 2.41, 2 at 2.48 and 2 at 2.52 Å), 4 Ta (1 at 2.63, 1 at 2.69 and 2 at 2.74 Å) and 2 Si at 2.77 Å"}, "lowest_mixture_of_other_formulas": [{"formula": "Ta3Cr8Si8", "space_group": "Pnma", "share_of_atoms": 0.74, "formation_energy_eV_per_atom": -0.354, "structure_is_from": "the Materials Project"}, {"formula": "CrSi2", "space_group": "I4/mmm", "share_of_atoms": 0.156, "formation_energy_eV_per_atom": -0.267, "structure_is_from": "the Materials Project"}, {"formula": "Ta5Si3", "space_group": "I4/mcm", "share_of_atoms": 0.104, "formation_energy_eV_per_atom": -0.669, "structure_is_from": "the Materials Project"}], "energy_above_that_mixture_meV_per_atom": -6}, "structure": {"cell": {"a": 7.481, "b": 15.765, "c": 4.84}, "sites": [["Ta", "8j", 0.1199, 0.1423, 0], ["Cr", "8g", 0, 0.3078, 0.25], ["Cr", "8j", 0.2455, 0.4389, 0], ["Si", "4a", 0, 0, 0.25], ["Si", "8j", 0.0776, 0.5644, 0], ["Si", "8j", 0.2073, 0.7876, 0]], "relaxed_in": "r²SCAN", "before_relaxation": {"source": "a guess, made by putting other elements into another crystal's structure, and relaxing or resizing it with learned potentials", "space_group": "Ibam", "cell": {"a": 7.446, "b": 15.684, "c": 4.826}, "sites": [["Ta", "8j", 0.1193, 0.1413, 0], ["Cr", "8g", 0, 0.3079, 0.25], ["Cr", "8j", 0.247, 0.4387, 0], ["Si", "4a", 0, 0, 0.25], ["Si", "8j", 0.0769, 0.5647, 0], ["Si", "8j", 0.2087, 0.7878, 0]]}}, "notes_on_the_results": {"notes": ["The values with spin–orbit coupling rest on a further run, with no atom moved and the spins started along c. All the others leave it out. The coupling's change in the states at the Fermi level is only rough, above all near a band's edge, since its tetrahedra aren't corrected for the bands' curvature.", "The hull is built from a list of measured and predicted phases of these elements, in the same method. Most of those were relaxed by a learned potential and then loosely by DFT, which in a few left the potential's cell as it was. Where a further search of such a phase's structure and magnetic order ended lower and lowers the hull, that result counts.", "The CrSi₂ in the mixture lies 21 meV per atom below a measured form, which is in space group P6_422 (COD 1532201).", "The relaxed crystal is itself among the listed phases, and the Materials Project or the COD lists a sample in its space group.", "In its magnetic order, a distortion strains the crystal by up to 0.2% and shifts atoms by up to 0.04 Å, which is averaged out in the structure that is given."]}, "run_times": {"relaxation_and_ground_state": ["The learned potential PET-OMat, first guess at the structure, which DFT may not use (22 atoms): 8 s on 4 vCPUs (AMD EPYC).", "r²SCAN single point, 2 runs (22 atoms): 17 s (135 k-points, light settings) and 25 s (45 k-points, spin-polarised) on 4 vCPUs (AMD EPYC).", "r²SCAN single point, 59 runs (spin-polarised): from 12 s (22 atoms, 128 k-points, light settings) to 3.7 min (44 atoms, 64 k-points, light settings) on 16 vCPUs, summing to 47 min.", "r²SCAN relaxation, 12 runs (22 atoms, spin-polarised): from 26 s (135 k-points, 5 steps) to 4.0 min (135 k-points, 8 steps) on 16 vCPUs (AMD EPYC), summing to 18 min.", "r²SCAN single point, 3 runs (spin-polarised, light settings): from 92 s (44 atoms, 64 k-points) to 2.1 min (22 atoms, 135 k-points) on 16 vCPUs (AMD EPYC), summing to 5.6 min.", "r²SCAN single point with band energies (22 atoms, 360 k-points, bands at 469 k-points, spin-polarised): 3.4 min on 16 vCPUs (AMD EPYC).", "r²SCAN single point with density of states (22 atoms, 84 k-points, 672-point k-mesh for the density of states, spin-polarised): 82 s on 16 vCPUs (AMD EPYC).", "r²SCAN+SOC single point with density of states (22 atoms, 84 k-points, 672-point k-mesh for the density of states): 5.9 min on 16 vCPUs (AMD EPYC).", "Together these used 22 vCPU-hours."]}}